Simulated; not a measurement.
{"formula": "MoFe2Ni", "space_group": "I-4m2", "property": "magnetocrystalline anisotropy and orbital moments", "method": {"name": "r²SCAN with spin–orbit coupling, in the projected form, by second variation, summed by tetrahedra", "program": "dft", "known_error": "On 20 ferromagnetic metals in our tests, given their measured structures and orders, it had the measured easy direction for 16 and the anisotropy constant within a factor of two for 10, but another order can reverse its sign. r²SCAN has no unique form for spins that can tilt. On 60 random magnets with small cells, in the DFT code but with smearing, older PAW data and coarser k-meshes, the spin–orbit part in its multicollinear form, which we trust less, differed from the projected form's by a median of 21%, and had the other sign for 6. In the projected form, second variation came within 10% of self-consistent runs for 56 of the 58 of those that had both."}, "notes": ["The anisotropy is for 0 K, and includes the dipolar energy. We haven't tested the orbital moments against measurements.", "An element's sites are numbered as they come in the structure.", "The remaining notes are on the crystal's structure and ground state.", "r²SCAN puts the magnetic metals Cr, Fe and Co too low in energy beside many of their compounds, so one that has been made can seem unstable, most of all where that element is among its competing phases.", "r²SCAN can give a metal moments that are too large, or that the real one lacks, and can choose the wrong order."], "structure": {"cell": {"a": 3.611, "c": 7.47}, "sites": [["Mo", "2a", 0, 0, 0], ["Fe", "2b", 0, 0, 0.5], ["Fe", "2c", 0, 0.5, 0.25], ["Ni", "2d", 0, 0.5, 0.75]], "relaxed_in": "r²SCAN", "starting_structure": "a calculated one from the Alexandria database"}, "values": {"anisotropy_constant_MJ_per_m3": -0.3, "anisotropy_energy_meV_per_magnetic_atom": -0.045, "easy_plane_at_right_angles_to": "c", "direction_is_clear_of_the_k_point_error": true, "field_that_turns_it_out_of_the_plane_T": 0.85, "spin_magnetisation_T": 0.88, "orbital_moments_μB": {"spins along c": {"Mo": 0.018, "Fe1": 0.055, "Fe2": 0.034, "Ni": -0.002}, "spins along a": {"Mo": 0.003, "Fe1": 0.05, "Fe2": 0.054, "Ni": 0.009}}}, "ground_state": {"method": "r²SCAN", "program": "dft", "energy_above_hull_meV_per_atom": 204, "magnetic_order": "ferrimagnetic"}, "notes_on_the_results": {"notes": ["Spin–orbit coupling is added to the collinear state by second variation. In r²SCAN the spin moments within atomic spheres are Mo −0.67, Fe1 2.51, Fe2 2.23, Ni −0.03 μB. The magnetic atoms are taken to be those of Fe1 and Fe2.", "The spins lie in the plane at right angles to c. Along c they cost 0.045 meV per magnetic atom more, so K = −0.298 MJ/m³, to within about 0.043 from the k-points and how they are summed.", "In meV per magnetic atom, the energy along a less that along c is made of −0.073 from spin–orbit coupling in second variation with smearing, +0.006 from removing the smearing and +0.022 from the dipolar fields between the atoms (without a sample's shape). Half the change in each element's spin–orbit energy is Mo +0.108, Fe −0.200, Ni +0.022. That splits what two elements cause together equally between them, and would add up to the first part if second order were exact.", "Orbital moments are means over a site's atoms, projected on orthogonalised (Löwdin) atomic orbitals, in second variation, and positive where parallel to the atom's spin.", "As a magnet it has no easy axis, and so no magnetic hardness.", "The dipolar part is summed over the spin density of the run without spin–orbit coupling. It leaves out each atom's field on itself, taking an atom to be all the points that lie nearest to it.", "In its projected form, r²SCAN sees the spin density only along the direction that is being tested, so a tilt of the spins away from that direction has no exchange field.", "The finest k-mesh has 6,912 points. The directions' energies are summed on it by tetrahedra, which have no smearing but converge more slowly with the k-mesh. The density, the spin and orbital moments and the elements' shares have a Gaussian smearing of 0.1 eV. The PAW data and the cutoff, of 561 eV, are the defaults of the DFT code."]}, "run_times": {"this_property": ["r²SCAN single point (4 atoms, 864 k-points, spin-polarised): 27 s on 4 vCPUs (Intel Xeon).", "NumPy and SciPy, dipolar sum over the spin density: 3 s on 4 vCPUs (Intel Xeon).", "r²SCAN single point with force-theorem magnetic anisotropy, continued from the converged state (4 atoms, 864 k-points, 6,912-point k-mesh for the non-self-consistent bands, spin-polarised): 3.8 min on 4 vCPUs (Intel Xeon).", "Together these used 17 vCPU-minutes."]}}